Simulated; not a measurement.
{"formula": "SrPdSb2", "space_group": "Cmcm", "property": "electric field gradients and quadrupole couplings", "method": {"name": "r²SCAN+rVV10", "program": "our DFT code", "known_error": "In our tests on 74 crystals, 83 quadrupole couplings of various elements lay typically 10% from the measured ones, and within 25% four times in five, though small ones can be far off."}, "notes": ["The gradients are for atoms at rest. Vzz is the tensor's principal value of largest size. A coupling is the size of eQVzz/h, for the isotope's tabulated quadrupole moment Q (Stone, IAEA, INDC(NDS)-0833, 2021). A site's number counts its element's sites in the structure's order.", "Spin–orbit coupling is left out, which can move the gradients at and beside Sb. In our tests it moved some heavy elements' by next to nothing, and Bi's in Bi₂Se₃ by over half.", "The gradient at Pd is what is left of large parts that cancel. In our repeats of gradients over 0.3 × 10²¹ V/m² that passed our other checks, our DFT code's and VASP's sizes differed by over a quarter at 3 of 36 sites of Pd and 12 of 55 of Pt."], "caution": "Some of these results are doubtful; see the notes after them.", "values": {"sites": {"Sr": {"Vzz_1e21_V_per_m2": -0.92, "asymmetry": 0.29, "isotope": "87Sr", "quadrupole_coupling_size_MHz": 6.79, "highest_NQR_line_MHz": 1.12}, "Pd": {"Vzz_1e21_V_per_m2": 2.93, "asymmetry": 0.22, "isotope": "105Pd", "quadrupole_coupling_size_MHz": 46.8, "highest_NQR_line_MHz": 13.9}, "Sb1": {"Vzz_1e21_V_per_m2": 29.8, "asymmetry": 0.48, "Vzz_axis": "along c", "isotope": "121Sb", "quadrupole_coupling_size_MHz": 391, "highest_NQR_line_MHz": 113}, "Sb2": {"Vzz_1e21_V_per_m2": -21.9, "asymmetry": 0.42, "Vzz_axis": "along b", "isotope": "121Sb", "quadrupole_coupling_size_MHz": 287, "highest_NQR_line_MHz": 83.5}}}, "structure": {"cell": {"a": 4.649, "b": 18.367, "c": 4.981}, "sites": [["Sr", "4c", 0, 0.1063, 0.25], ["Pd", "4c", 0, 0.3179, 0.25], ["Sb", "4c", 0, 0.4608, 0.25], ["Sb", "4c", 0, 0.7456, 0.25]], "relaxed_in": "r²SCAN+rVV10", "starting_structure": "a calculated one from the Alexandria database"}, "ground_state": {"method": "r²SCAN+rVV10", "program": "our DFT code", "energy_above_hull_meV_per_atom": 18, "magnetic_order": "none"}, "notes_on_the_results": {"notes": ["By Löwdin's projections, Sb1's p orbital along the axis of Vzz holds 0.94 electrons, and the two across it 1.29 each on average; Sb2's p orbital along the axis of Vzz holds 1.30 electrons, and the two across it 1.06 each on average. These counts move charge from anions to cations, so they compare only between sites with like neighbours, and to about 0.03 electron. In our tests such counts followed large changes of a gradient, but not always those of about 10%.", "At Sr and Pd, a coarser mesh of k-points may change the gradient by up to a quarter, or by 0.04 × 10²¹ V/m² where it is small."]}, "run_times": {"this_property": ["Our DFT code, r²SCAN+rVV10 single point with electric field gradients, 2 runs (8 atoms): 16 s (1,080 k-points) and 24 s (1,944 k-points) on 16 vCPUs (AMD EPYC).", "Our DFT code, r²SCAN+rVV10 single point (8 atoms, 450 k-points): 16 s on 16 vCPUs (AMD EPYC).", "Together these used 15 vCPU-minutes."]}}